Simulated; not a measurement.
{"formula": "Cs3Y2PaSe6", "space_group": "C2/m", "property": "altermagnetism and spin splitting", "method": {"name": "r²SCAN+rVV10", "program": "dft", "known_error": "Its classing of a given order agreed with a second analysis for all 137 antiferromagnets in our tests, so it is as sure as the calculated order and structure."}, "notes": ["These values belong to the calculated collinear order, which may well not be the real one, and another order would have others.", "The values leave out spin–orbit coupling.", "The remaining notes are on the crystal's structure and ground state.", "Few compounds of Pa have been made, so a missing competing phase is likelier than usual.", "A partly filled 5f shell has several states in r²SCAN, and a calculation can end in one that is up to 0.1 eV per atom above the lowest, with another gap and another ranking of the magnetic orders.", "The moments on protactinium are the spins alone, without the orbital moment, which opposes the spin and is usually as large or larger. The real moments on protactinium, and their order, may be quite different, or they may vanish.", "r²SCAN puts the filled 5f levels of protactinium too high and the empty ones too low, which can close a gap.", "r²SCAN+rVV10 can give a metal moments that are too large, or that the real one lacks, and can choose the wrong order."], "structure": {"cell": {"a": 7.313, "b": 12.662, "c": 8.692, "beta": 106.28}, "sites": [["Cs", "2a", 0, 0, 0], ["Cs", "4g", 0, 0.3332, 0], ["Y", "4h", 0, 0.1673, 0.5], ["Pa", "2d", 0, 0.5, 0.5], ["Se", "4i", 0.2277, 0, 0.6887], ["Se", "8j", 0.2307, 0.3328, 0.689]], "relaxed_in": "r²SCAN+rVV10", "starting_structure": "a calculated one from the Alexandria database"}, "values": {"is_altermagnet": false, "largest_spin_moment_within_a_sphere_μB": 1.18}, "ground_state": {"method": "r²SCAN+rVV10", "program": "dft", "energy_above_hull_meV_per_atom": 16, "magnetic_order": "antiferromagnetic"}, "notes_on_the_results": {"notes": ["In the calculated order, spins are parallel out to 7.31 Å, and opposed in all of the Pa–Pa pairs at 8.69 Å and in all at 9.66 Å. The real crystal's pattern can be another.", "It isn't an altermagnet, since a translation takes one spin's atoms to the other's, which makes the two spins' bands the same at every k-point. None of the orders that were searched is one."]}}